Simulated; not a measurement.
{"formula": "Dy2CuGe6", "space_group": "Amm2", "property": "surface energy and work function", "of": {"face": "(0 1 1)", "terminations": ["half a plane of Ge, with Ge at 0.57 Å and Ge at 1.03 Å beneath it as cut", "half a plane of Ge, with Dy at 0.49 Å, Ge at 0.94 Å and Ge at 1.40 Å beneath it as cut"]}, "method": {"name": "r²SCAN on a slab", "program": "our DFT code", "known_error": "In our r²SCAN tests, work functions were 0.2 eV too low on average and up to 0.7 (37 faces of 16 crystals), and five elements' mean surface energies within 21% of measurement; compounds' are untested."}, "notes": ["The surface stress is rough: in our test on one face of a metal, it went from 0.8 to 1.9 N/m with the mesh and the thickness.", "The cut leaves half of one plane on each side, and a face that ends in a whole plane can have very different values.", "The cut breaks 15.9 Dy–Ge (2.98 to 3.34 Å), 6.8 Ge–Ge (2.51 to 2.86 Å), 4.5 Dy–Cu (3.09 Å) and 2.3 Cu–Ge (2.38 Å) bonds per nm², for the two new faces together.", "The slab's two sides differ, so its energy and stress are their means, and any pair of numbers is in the order of the terminations.", "The slab is bare and stoichiometric. A learned potential (PET-OMat) chose its cut and starting positions, from which r²SCAN relaxed it, with its middle held. A reconstruction may have been missed, and no other thickness was tried.", "The remaining notes are on the crystal's structure and ground state.", "Dy is calculated as trivalent, with its 4f electrons held in the core, so their moment and levels are left out. Its PAW file is pslibrary's, regenerated with an added f projector that was set by agreement with VASP."], "caution": "Some of these results are doubtful; see the notes after them.", "structure": {"cell": {"a": 4.073, "b": 4.004, "c": 21.279}, "sites": [["Dy", "2a", 0, 0, 0], ["Dy", "2a", 0, 0, 0.3341], ["Cu", "2b", 0.5, 0, 0.5555], ["Ge", "2a", 0, 0, 0.615], ["Ge", "2a", 0, 0, 0.7305], ["Ge", "2b", 0.5, 0, 0.1155], ["Ge", "2b", 0.5, 0, 0.2315], ["Ge", "2b", 0.5, 0, 0.4471], ["Ge", "2b", 0.5, 0, 0.8759]], "relaxed_in": "r²SCAN", "starting_structure": "a calculated one from the Materials Project", "slab": {"atoms": 54, "thickness_A": 11.8, "surface_cell": {"a": 8.15, "b": 10.83, "gamma": 90.0}}}, "values": {"mean_surface_energy_J_per_m2": 0.94, "work_function_eV": [4.41, 3.81], "mean_tensile_surface_stress_averaged_over_directions_N_per_m": 1.0, "outer_atoms_move_out_from_slab_middle_A": [{"Ge": -0.2}, {"Ge": 0.01}]}, "ground_state": {"method": "r²SCAN", "program": "our DFT code", "energy_above_hull_meV_per_atom": 59, "magnetic_order_without_4f_moments": "none"}, "notes_on_the_results": {"notes": ["Relaxing forms new Ge–Ge bonds of 2.49 Å in place of severed ones.", "It moves Ge atoms by up to 1.9 Å, so the values are of a face that has rearranged, and may no longer end as it was cut.", "Another cut of this face gives 0.89 J/m², as the mean of its two sides."]}, "run_times": {"this_property": ["The learned potential PET-OMat, first guess at the structure, which DFT may not use (9 atoms): 6 s on 4 vCPUs (AMD EPYC).", "The learned potential PET-OMat, screening and relaxations of candidate slabs, 4 runs (at most 112 atoms): from 28 s (1 face) to 7.1 min (14 faces) on 16 vCPUs, summing to 9.0 min.", "Our DFT code, r²SCAN relaxation in a fixed cell, 5 runs (cell with vacuum): from 22 s (9 atoms, 81 k-points, 5 steps) to 4.3 min (54 atoms, 20 k-points, 7 steps) on 16 vCPUs (Intel Xeon), summing to 9.1 min.", "Our DFT code, r²SCAN single point, 7 runs: from 36 s (9 atoms, 1,190 k-points) to 3.1 min (27 atoms, 70 k-points, cell with vacuum) on 16 vCPUs (Intel Xeon), summing to 10 min.", "Our DFT code, r²SCAN single point, 2 runs (9 atoms, 196 k-points, cell with vacuum): 43 to 44 s each on 4 vCPUs (Intel Xeon).", "Together these used 7.7 vCPU-hours.", "These runs were for 5 cuts of its faces together."]}}